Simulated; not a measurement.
{"formula": "SrMoO4", "space_group": "I4_1/a", "property": "electronic permittivity and Born charges", "method": {"name": "HSE06 perturbation theory, with the ions held, on the structure from r²SCAN", "program": "dft", "known_error": "In our tests of HSE06 on 19 crystals without moments, the electronic permittivity was typically 2% from the measured one, and at worst 35% too low."}, "notes": ["The indices and the reflectance, at normal incidence, hold well below the gap and above the vibrations, and the polarisability is by Clausius and Mossotti's relation. A single permittivity is a mean over directions, and the single index and the reflectance follow from the mean electronic permittivity. The principal indices are listed lowest first, and the birefringence is their spread.", "Tensors have x along a and y in the plane of a and b, and a Born tensor is that of the atom at its site's listed position, with a row for each direction of the field.", "The structure's stability wasn't tested in HSE06.", "The remaining notes are on the crystal's structure and ground state.", "In a wide-gap oxide of Ti, V, Nb, Ta, Mo or W, the gap in r²SCAN is typically 0 to 15% below the measured edge of absorption, by our tests."], "caution": "The crystal's structure or ground state is in some doubt; see the notes after the results.", "structure": {"origin_choice": 2, "cell": {"a": 5.411, "c": 11.987}, "sites": [["Sr", "4a", 0, 0.25, 0.125], ["Mo", "4b", 0, 0.25, 0.625], ["O", "16f", 0.138, 0.0137, 0.7065]], "relaxed_in": "r²SCAN", "starting_structure": "a measured one from the Crystallography Open Database"}, "values": {"electronic_permittivity": 3.33, "refractive_index": 1.83, "principal_refractive_indices": [1.825, 1.825, 1.827], "birefringence": 0.001, "reflectance_below_the_gap": 0.085, "electronic_polarisability_Å3_per_formula_unit": 9.16, "electronic_permittivity_tensor": [[3.33, 0, 0], [0, 3.33, 0], [0, 0, 3.34]], "born_charges_e": [{"site": "Sr", "mean": 2.88, "tensor": [[2.95, -0.14, 0], [0.14, 2.95, 0], [0, 0, 2.74]]}, {"site": "Mo", "mean": 4.38, "tensor": [[4.29, 0.22, 0], [-0.22, 4.29, 0], [0, 0, 4.57]]}, {"site": "O", "mean": -1.82, "tensor": [[-1.47, 0.73, -0.56], [0.77, -2.15, 0.82], [-0.48, 0.91, -1.83]]}]}, "measured": ["The measured refractive index is 1.871, for light of 1,600 nm polarised along c, by minimum deviation in a prism, on a single crystal (Bond, Journal of Applied Physics, 1965).", "The measured refractive index is 1.868, for light of 1,600 nm polarised in the basal plane, by minimum deviation in a prism, on a single crystal (Bond, Journal of Applied Physics, 1965).", "An index that is measured with visible or near-infrared light lies above its long-wavelength limit, and the more so the nearer the light is to the gap.", "Measured: refractive index 1.94 (scheelite, single crystal)."], "ground_state": {"method": "r²SCAN", "program": "dft", "energy_above_hull_meV_per_atom": 0, "magnetic_order": "none"}, "notes_on_the_results": {"notes": ["The remaining notes are on the crystal's structure and ground state.", "Learned potentials relaxed some other structures of this formula and put them higher, and DFT didn't calculate them, so one may still be lower."]}, "run_times": {"this_property": ["HSE06 single point (12 atoms, 16 k-points): 14 s on 16 vCPUs (AMD EPYC).", "HSE06 DFPT permittivity and Born charges with their ground state (12 atoms, 16 k-points): 68 s on 16 vCPUs (AMD EPYC).", "Together these used 22 vCPU-minutes."]}}